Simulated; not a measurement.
{"material": "amorphous B₀.₈Ti₀.₂O₁.₆ on GaN", "family": "amorphous insulators on GaN and silicon carbide", "design": {"channel": "GaN", "host": "B", "guest": "Ti", "share": 0.2, "nitrogen": 0}, "what": "one periodic stack of amorphous B₀.₈Ti₀.₂O₁.₆ and GaN(0001), with two interfaces", "formula": "Ga120Ti10B40H18N120O89", "method": "Quenched from the melt with the learned potential PET-MAD, and partly relaxed in r²SCAN with the channel's inner planes held. The barriers use this stack's line-up, HSE06 edges for the channel, and dielectric-dependent PBE0 edges for the vibrating glass. The channel is two mirrored halves, whose backs are capped with hydrogen and face each other across a gap.", "check_against_measurements": {"summary": "Barriers for holes were compared with 18 photoemission values from three groups, mostly of simple oxides on GaN. A change of insulator within one group's values was 0.63 eV off, against 1.03 eV for predicting no change, but among the metal oxides alone it was hardly better than predicting no change. Barriers for electrons failed the same check (1.6 eV off, no better than no change), and oxynitrides, the interface's own dipole and the other properties are unchecked.", "properties": {"barrier for holes": {"bar": "missed, with an error in a change of 0.63 eV, where 0.5 was allowed and predicting no change gives 1.03", "least_change_taken_as_resolved": "0.65 eV"}}, "failed": {"barrier for electrons": "an error in a change of 1.63 eV, against a bar of 0.50 and 1.60 for predicting no change"}}, "known_limit": "Against 12 measured cases on GaN and SiC, ten of this method's conduction edges were within about 0.8 eV, as often high as low. MgO's was about 3 eV too low, and that of an oxide of Al and Ti 1.5 eV too high. So a change in the barrier for electrons between insulators was no better than predicting none.", "caveats": ["By our own rule, a cell is partly crystallised if its cations' strongest Bragg peak is over half a perfect crystal's. Glassy ones have 0.15 to 0.4 of it, and some lie between.", "The hybrid's gaps of these glasses can miss those of real films by about 2 eV either way. Silica's is 9.9 eV against a measured 8.9 (Afanas'ev and Stesmans, 2000), and MgO's barriers on GaN are 2.3 eV for holes and 0.1 for electrons, against a measured 1.2 and 2.8 (Supardan and colleagues, 2019)."], "quench_ps": 13.8, "partly_crystallised": false, "strongest_bragg_peak_of_the_cations": 0.186, "barriers_ev": {"electrons": 1.942, "holes": 2.291}, "r2scan_gap_at_one_k_point_ev": 1.962, "largest_force_left_ev_angstrom": 0.096, "structure_from_learned_potential": {"lattice_angstrom": [[9.567, 5.524, 0.0], [-9.567, 5.524, 0.0], [0.0, 0.0, 46.555]], "sites_fractional": [["Ga", 0.9946, 0.5059, 0.6036], ["Ga", 0.168, 0.8358, 0.603], ["Ga", 0.9982, 0.005, 0.6035], ["Ga", 0.1675, 0.3356, 0.6019], ["Ga", 0.3376, 0.6684, 0.6025], ["Ga", 0.3321, 0.1685, 0.6043], ["Ga", 0.4978, 0.4975, 0.5993], ["Ga", 0.6701, 0.83, 0.6022], ["Ga", 0.5013, 0.9957, 0.6022], ["Ga", 0.6605, 0.3239, 0.6024], ["Ga", 0.8319, 0.6664, 0.5996], ["Ga", 0.8307, 0.1639, 0.6011], ["N", 0.1666, 0.6672, 0.5898], ["N", 0.3361, 0.0033, 0.5897], ["N", 0.167, 0.1679, 0.5888], ["N", 0.3325, 0.5018, 0.588], ["N", 0.5051, 0.8326, 0.5881], ["N", 0.4979, 0.3295, 0.5886], ["N", 0.6659, 0.6641, 0.587], ["N", 0.8317, 0.9977, 0.5878], ["N", 0.6649, 0.1616, 0.5878], ["N", 0.8251, 0.4949, 0.5884], ["N", 0.9994, 0.8365, 0.5896], ["N", 0.9989, 0.3385, 0.5902], ["Ga", 0.1667, 0.6667, 0.5475], ["Ga", 0.3341, 0.0012, 0.5475], ["Ga", 0.1671, 0.1666, 0.5472], ["Ga", 0.3329, 0.5006, 0.5464], ["Ga", 0.5012, 0.8335, 0.5468], ["Ga", 0.4996, 0.3319, 0.5468], ["Ga", 0.6666, 0.6669, 0.5459], ["Ga", 0.8331, 0.9993, 0.5466], ["Ga", 0.6662, 0.1656, 0.5465], ["Ga", 0.832, 0.4985, 0.5467], ["Ga", 0.0005, 0.8348, 0.5472], ["Ga", 0.0, 0.3345, 0.5475], ["N", 0.0, 0.5, 0.5331], ["N", 0.1667, 0.8333, 0.5331], ["N", 0.0, 0.0, 0.5331], ["N", 0.1667, 0.3333, 0.5331], ["N", 0.3333, 0.6667, 0.5331], ["N", 0.3333, 0.1667, 0.5331], ["N", 0.5, 0.5, 0.5331], ["N", 0.6667, 0.8333, 0.5331], ["N", 0.5, 0.0, 0.5331], ["N", 0.6667, 0.3333, 0.5331], ["N", 0.8333, 0.6667, 0.5331], ["N", 0.8333, 0.1667, 0.5331], ["Ga", 0.0, 0.5, 0.4911], ["Ga", 0.1667, 0.8333, 0.4911], ["Ga", 0.0, 0.0, 0.4911], ["Ga", 0.1667, 0.3333, 0.4911], ["Ga", 0.3333, 0.6667, 0.4911], ["Ga", 0.3333, 0.1667, 0.4911], ["Ga", 0.5, 0.5, 0.4911], ["Ga", 0.6667, 0.8333, 0.4911], ["Ga", 0.5, 0.0, 0.4911], ["Ga", 0.6667, 0.3333, 0.4911], ["Ga", 0.8333, 0.6667, 0.4911], ["Ga", 0.8333, 0.1667, 0.4911], ["N", 0.1667, 0.6667, 0.4773], ["N", 0.3333, 1.0, 0.4773], ["N", 0.1667, 0.1667, 0.4773], ["N", 0.3333, 0.5, 0.4773], ["N", 0.5, 0.8333, 0.4773], ["N", 0.5, 0.3333, 0.4773], ["N", 0.6667, 0.6667, 0.4773], ["N", 0.8333, 1.0, 0.4773], ["N", 0.6667, 0.1667, 0.4773], ["N", 0.8333, 0.5, 0.4773], ["N", 0.0, 0.8333, 0.4773], ["N", 1.0, 0.3333, 0.4773], ["Ga", 0.1667, 0.6667, 0.4353], ["Ga", 0.3333, 1.0, 0.4353], ["Ga", 0.1667, 0.1667, 0.4353], ["Ga", 0.3333, 0.5, 0.4353], ["Ga", 0.5, 0.8333, 0.4353], ["Ga", 0.5, 0.3333, 0.4353], ["Ga", 0.6667, 0.6667, 0.4353], ["Ga", 0.8333, 1.0, 0.4353], ["Ga", 0.6667, 0.1667, 0.4353], ["Ga", 0.8333, 0.5, 0.4353], ["Ga", 0.0, 0.8333, 0.4353], ["Ga", 1.0, 0.3333, 0.4353], ["N", 0.0, 0.5, 0.4216], ["N", 0.1667, 0.8333, 0.4216], ["N", 0.0, 0.0, 0.4216], ["N", 0.1667, 0.3333, 0.4216], ["N", 0.3333, 0.6667, 0.4216], ["N", 0.3333, 0.1667, 0.4216], ["N", 0.5, 0.5, 0.4216], ["N", 0.6667, 0.8333, 0.4216], ["N", 0.5, 0.0, 0.4216], ["N", 0.6667, 0.3333, 0.4216], ["N", 0.8333, 0.6667, 0.4216], ["N", 0.8333, 0.1667, 0.4216], ["Ga", 0.0, 0.5, 0.3795], ["Ga", 0.1667, 0.8333, 0.3795], ["Ga", 0.0, 0.0, 0.3795], ["Ga", 0.1667, 0.3333, 0.3795], ["Ga", 0.3333, 0.6667, 0.3795], ["Ga", 0.3333, 0.1667, 0.3795], ["Ga", 0.5, 0.5, 0.3795], ["Ga", 0.6667, 0.8333, 0.3795], ["Ga", 0.5, 0.0, 0.3795], ["Ga", 0.6667, 0.3333, 0.3795], ["Ga", 0.8333, 0.6667, 0.3795], ["Ga", 0.8333, 0.1667, 0.3795], ["N", 0.1667, 0.6667, 0.3658], ["N", 0.3333, 1.0, 0.3658], ["N", 0.1667, 0.1667, 0.3658], ["N", 0.3333, 0.5, 0.3658], ["N", 0.5, 0.8333, 0.3658], ["N", 0.5, 0.3333, 0.3658], ["N", 0.6667, 0.6667, 0.3658], ["N", 0.8333, 1.0, 0.3658], ["N", 0.6667, 0.1667, 0.3658], ["N", 0.8333, 0.5, 0.3658], ["N", 0.0, 0.8333, 0.3658], ["N", 1.0, 0.3333, 0.3658], ["H", 0.3333, 1.0, 0.3439], ["H", 0.1667, 0.1667, 0.3439], ["H", 0.3333, 0.5, 0.3439], ["H", 0.5, 0.8333, 0.3439], ["H", 0.6667, 0.6667, 0.3439], ["H", 0.6667, 0.1667, 0.3439], ["H", 0.8333, 0.5, 0.3439], ["H", 0.0, 0.8333, 0.3439], ["H", 1.0, 0.3333, 0.3439], ["Ga", 0.0001, 0.5009, 0.0025], ["Ga", 0.171, 0.8355, 0.0012], ["Ga", 0.9959, 0.9963, 0.9992], ["Ga", 0.1741, 0.3338, 0.9989], ["Ga", 0.336, 0.6668, 0.002], ["Ga", 0.3265, 0.1564, 0.9997], ["Ga", 0.4979, 0.5022, 0.9972], ["Ga", 0.6646, 0.827, 0.9986], ["Ga", 0.5049, 0.0017, 0.0008], ["Ga", 0.6636, 0.3306, 0.0081], ["Ga", 0.8326, 0.6654, 0.0013], ["Ga", 0.831, 0.1651, 0.0006], ["N", 0.167, 0.6671, 0.0148], ["N", 0.3373, 0.9981, 0.0149], ["N", 0.163, 0.1618, 0.0135], ["N", 0.3358, 0.5006, 0.0143], ["N", 0.5015, 0.8337, 0.0139], ["N", 0.4943, 0.3305, 0.012], ["N", 0.6652, 0.6608, 0.0141], ["N", 0.8289, 0.9966, 0.0134], ["N", 0.6675, 0.1675, 0.0164], ["N", 0.8322, 0.4965, 0.0156], ["N", 0.0016, 0.8309, 0.0136], ["N", 0.0038, 0.3335, 0.0122], ["Ga", 0.1675, 0.6676, 0.0564], ["Ga", 0.3343, 0.9999, 0.0561], ["Ga", 0.1655, 0.1656, 0.0553], ["Ga", 0.3339, 0.4999, 0.0557], ["Ga", 0.5009, 0.8335, 0.0557], ["Ga", 0.4969, 0.3334, 0.0558], ["Ga", 0.6657, 0.6658, 0.0555], ["Ga", 0.8324, 0.9986, 0.0553], ["Ga", 0.6667, 0.1651, 0.0575], ["Ga", 0.8345, 0.5011, 0.0573], ["Ga", 0.0006, 0.8336, 0.0556], ["Ga", 0.0011, 0.3329, 0.0552], ["N", 0.0, 0.5, 0.0695], ["N", 0.1667, 0.8333, 0.0695], ["N", 0.0, 0.0, 0.0695], ["N", 0.1667, 0.3333, 0.0695], ["N", 0.3333, 0.6667, 0.0695], ["N", 0.3333, 0.1667, 0.0695], ["N", 0.5, 0.5, 0.0695], ["N", 0.6667, 0.8333, 0.0695], ["N", 0.5, 0.0, 0.0695], ["N", 0.6667, 0.3333, 0.0695], ["N", 0.8333, 0.6667, 0.0695], ["N", 0.8333, 0.1667, 0.0695], ["Ga", 0.0, 0.5, 0.1116], ["Ga", 0.1667, 0.8333, 0.1116], ["Ga", 0.0, 0.0, 0.1116], ["Ga", 0.1667, 0.3333, 0.1116], ["Ga", 0.3333, 0.6667, 0.1116], ["Ga", 0.3333, 0.1667, 0.1116], ["Ga", 0.5, 0.5, 0.1116], ["Ga", 0.6667, 0.8333, 0.1116], ["Ga", 0.5, 0.0, 0.1116], ["Ga", 0.6667, 0.3333, 0.1116], ["Ga", 0.8333, 0.6667, 0.1116], ["Ga", 0.8333, 0.1667, 0.1116], ["N", 0.1667, 0.6667, 0.1253], ["N", 0.3333, 1.0, 0.1253], ["N", 0.1667, 0.1667, 0.1253], ["N", 0.3333, 0.5, 0.1253], ["N", 0.5, 0.8333, 0.1253], ["N", 0.5, 0.3333, 0.1253], ["N", 0.6667, 0.6667, 0.1253], ["N", 0.8333, 1.0, 0.1253], ["N", 0.6667, 0.1667, 0.1253], ["N", 0.8333, 0.5, 0.1253], ["N", 0.0, 0.8333, 0.1253], ["N", 1.0, 0.3333, 0.1253], ["Ga", 0.1667, 0.6667, 0.1674], ["Ga", 0.3333, 1.0, 0.1674], ["Ga", 0.1667, 0.1667, 0.1674], ["Ga", 0.3333, 0.5, 0.1674], ["Ga", 0.5, 0.8333, 0.1674], ["Ga", 0.5, 0.3333, 0.1674], ["Ga", 0.6667, 0.6667, 0.1674], ["Ga", 0.8333, 1.0, 0.1674], ["Ga", 0.6667, 0.1667, 0.1674], ["Ga", 0.8333, 0.5, 0.1674], ["Ga", 0.0, 0.8333, 0.1674], ["Ga", 1.0, 0.3333, 0.1674], ["N", 0.0, 0.5, 0.1811], ["N", 0.1667, 0.8333, 0.1811], ["N", 0.0, 0.0, 0.1811], ["N", 0.1667, 0.3333, 0.1811], ["N", 0.3333, 0.6667, 0.1811], ["N", 0.3333, 0.1667, 0.1811], ["N", 0.5, 0.5, 0.1811], ["N", 0.6667, 0.8333, 0.1811], ["N", 0.5, 0.0, 0.1811], ["N", 0.6667, 0.3333, 0.1811], ["N", 0.8333, 0.6667, 0.1811], ["N", 0.8333, 0.1667, 0.1811], ["Ga", 0.0, 0.5, 0.2231], ["Ga", 0.1667, 0.8333, 0.2231], ["Ga", 0.0, 0.0, 0.2231], ["Ga", 0.1667, 0.3333, 0.2231], ["Ga", 0.3333, 0.6667, 0.2231], ["Ga", 0.3333, 0.1667, 0.2231], ["Ga", 0.5, 0.5, 0.2231], ["Ga", 0.6667, 0.8333, 0.2231], ["Ga", 0.5, 0.0, 0.2231], ["Ga", 0.6667, 0.3333, 0.2231], ["Ga", 0.8333, 0.6667, 0.2231], ["Ga", 0.8333, 0.1667, 0.2231], ["N", 0.1667, 0.6667, 0.2369], ["N", 0.3333, 1.0, 0.2369], ["N", 0.1667, 0.1667, 0.2369], ["N", 0.3333, 0.5, 0.2369], ["N", 0.5, 0.8333, 0.2369], ["N", 0.5, 0.3333, 0.2369], ["N", 0.6667, 0.6667, 0.2369], ["N", 0.8333, 1.0, 0.2369], ["N", 0.6667, 0.1667, 0.2369], ["N", 0.8333, 0.5, 0.2369], ["N", 0.0, 0.8333, 0.2369], ["N", 1.0, 0.3333, 0.2369], ["H", 0.3333, 1.0, 0.2588], ["H", 0.1667, 0.1667, 0.2588], ["H", 0.3333, 0.5, 0.2588], ["H", 0.5, 0.8333, 0.2588], ["H", 0.6667, 0.6667, 0.2588], ["H", 0.6667, 0.1667, 0.2588], ["H", 0.8333, 0.5, 0.2588], ["H", 0.0, 0.8333, 0.2588], ["H", 1.0, 0.3333, 0.2588], ["O", 0.798, 0.174, 0.9631], ["B", 0.3583, 0.2552, 0.7536], ["O", 0.1291, 0.537, 0.9127], ["B", 0.8116, 0.3922, 0.6885], ["O", 0.815, 0.6594, 0.6426], ["B", 0.9044, 0.7713, 0.8604], ["O", 0.4557, 0.303, 0.7753], ["B", 0.0112, 0.2546, 0.8096], ["O", 0.6644, 0.138, 0.8724], ["O", 0.2929, 0.6445, 0.9631], ["O", 0.776, 0.3806, 0.8323], ["B", 0.327, 0.149, 0.6697], ["B", 0.051, 0.6894, 0.8531], ["O", 0.395, 0.4439, 0.6831], ["B", 0.7145, 0.6977, 0.6523], ["B", 0.6649, 0.2014, 0.8977], ["B", 0.5077, 0.2942, 0.8633], ["O", 0.4625, 0.6794, 0.8524], ["O", 0.3045, 0.0012, 0.9188], ["B", 0.1002, 0.6856, 0.7396], ["O", 0.8205, 0.7765, 0.8399], ["O", 0.7254, 0.8924, 0.8152], ["Ti", 0.5933, 0.1441, 0.6694], ["O", 0.6352, 0.6268, 0.6777], ["B", 0.1941, 0.5165, 0.7211], ["B", 0.9355, 0.1313, 0.6512], ["O", 0.1276, 0.3877, 0.7057], ["B", 0.9796, 0.2997, 0.6958], ["B", 0.7433, 0.8421, 0.8403], ["O", 0.4049, 0.273, 0.8821], ["O", 0.6447, 0.5209, 0.9122], ["O", 0.1125, 0.6164, 0.8647], ["B", 0.1517, 0.6316, 0.8922], ["O", 0.7331, 0.4824, 0.7402], ["O", 0.1663, 0.8693, 0.6406], ["Ti", 0.6197, 0.9571, 0.7991], ["O", 0.8044, 0.8069, 0.9239], ["O", 0.6865, 0.2884, 0.6967], ["O", 0.5299, 0.7002, 0.9022], ["O", 0.5966, 0.4202, 0.8504], ["B", 0.3478, 0.3549, 0.889], ["O", 0.4503, 0.8134, 0.7887], ["B", 0.7716, 0.0548, 0.707], ["O", 0.2029, 0.6959, 0.7912], ["O", 0.3242, 0.2025, 0.6434], ["O", 0.3059, 0.4059, 0.8663], ["O", 0.37, 0.7065, 0.6408], ["Ti", 0.6289, 0.6689, 0.9311], ["B", 0.2723, 0.9878, 0.9477], ["B", 0.8763, 0.9009, 0.7231], ["O", 0.6878, 0.8501, 0.8662], ["O", 0.3186, 0.3445, 0.7415], ["Ti", 0.8631, 0.2264, 0.7578], ["O", 0.2073, 0.5122, 0.8176], ["B", 0.2, 0.8533, 0.6678], ["O", 0.5194, 0.5092, 0.6378], ["Ti", 0.1708, 0.6594, 0.9435], ["O", 0.8255, 0.4725, 0.9267], ["B", 0.2867, 0.9088, 0.8981], ["O", 0.3024, 0.1217, 0.7449], ["O", 0.9977, 0.521, 0.8112], ["O", 0.9961, 0.0602, 0.6409], ["Ti", 0.6902, 0.585, 0.7169], ["O", 0.7837, 0.944, 0.7159], ["O", 0.2137, 0.332, 0.9613], ["O", 0.6527, 0.4536, 0.8013], ["O", 0.9214, 0.2842, 0.8247], ["B", 0.8546, 0.4993, 0.7509], ["O", 0.4911, 0.9611, 0.6423], ["O", 0.6705, 0.0447, 0.6906], ["O", 0.6499, 0.3178, 0.896], ["O", 0.673, 0.1406, 0.9215], ["B", 0.0044, 0.0045, 0.8871], ["O", 0.9983, 0.203, 0.6772], ["O", 0.9448, 0.9398, 0.9628], ["O", 0.8214, 0.7577, 0.7233], ["B", 0.503, 0.5199, 0.6655], ["O", 0.1298, 0.8751, 0.6893], ["Ti", 0.2781, 0.976, 0.836], ["O", 0.2991, 0.1024, 0.9623], ["Ti", 0.1715, 0.9746, 0.7228], ["O", 0.9936, 0.5623, 0.9635], ["B", 0.8682, 0.5489, 0.9508], ["O", 0.9599, 0.5554, 0.64], ["B", 0.5586, 0.7421, 0.8745], ["B", 0.1108, 0.1341, 0.842], ["B", 0.139, 0.5753, 0.8065], ["B", 0.332, 0.3921, 0.9454], ["O", 0.8329, 0.1502, 0.6403], ["B", 0.5148, 0.4118, 0.7939], ["B", 0.3916, 0.4838, 0.7354], ["O", 0.8804, 0.1934, 0.7185], ["O", 0.1933, 0.364, 0.6408], ["B", 0.3886, 0.8264, 0.6523], ["O", 0.3314, 0.9382, 0.8712], ["O", 0.3232, 0.5575, 0.7318], ["O", 0.5356, 0.5573, 0.7349], ["O", 0.4179, 0.1085, 0.6791], ["O", 0.1801, 0.827, 0.7405], ["O", 0.3217, 0.3759, 0.9162], ["O", 0.4434, 0.4682, 0.8068], ["B", 0.8711, 0.5776, 0.6549], ["O", 0.9293, 0.385, 0.6858], ["O", 0.7112, 0.0741, 0.7693], ["B", 0.6809, 0.4248, 0.8279], ["O", 0.2331, 0.1505, 0.6893], ["O", 0.8001, 0.6063, 0.9636], ["O", 0.4945, 0.1756, 0.8478], ["O", 0.3364, 0.9381, 0.8023], ["O", 0.5425, 0.0355, 0.9627], ["O", 0.9194, 0.6538, 0.8619], ["O", 0.6394, 0.2646, 0.6401], ["B", 0.3297, 0.8162, 0.7934], ["B", 0.9154, 0.9263, 0.9346], ["O", 0.706, 0.8007, 0.6402], ["O", 0.3022, 0.8205, 0.6742], ["Ti", 0.3564, 0.5135, 0.8348], ["O", 0.9983, 0.0306, 0.9153], ["O", 0.9692, 0.6283, 0.7516], ["O", 0.2162, 0.7662, 0.9064], ["O", 0.6108, 0.7551, 0.9629], ["O", 0.1218, 0.8033, 0.8364], ["O", 0.9834, 0.8752, 0.8792], ["O", 0.0397, 0.1083, 0.8674], ["O", 0.0113, 0.9826, 0.7304], ["O", 0.1302, 0.5914, 0.726], ["O", 0.0077, 0.2552, 0.7801], ["Ti", 0.2125, 0.3006, 0.6736], ["B", 0.8985, 0.395, 0.8221], ["B", 0.6705, 0.1158, 0.9502], ["O", 0.8196, 0.524, 0.682], ["B", 0.7032, 0.4419, 0.9116], ["O", 0.8559, 0.3822, 0.7601], ["O", 0.6002, 0.0609, 0.8256], ["O", 0.2057, 0.8503, 0.9601], ["B", 0.5924, 0.1306, 0.8486], ["O", 0.0956, 0.2123, 0.8213], ["O", 0.4653, 0.4773, 0.9575], ["O", 0.1999, 0.0852, 0.8362]]}, "structure_after_r2scan": {"lattice_angstrom": [[9.567, 5.524, 0.0], [-9.567, 5.524, 0.0], [0.0, 0.0, 46.555]], "sites_fractional": [["Ga", 0.9949, 0.5075, 0.6037], ["Ga", 0.1672, 0.837, 0.6034], ["Ga", 0.9989, 0.0091, 0.6044], ["Ga", 0.1695, 0.3374, 0.6026], ["Ga", 0.3377, 0.6715, 0.6027], ["Ga", 0.3331, 0.1672, 0.6021], ["Ga", 0.498, 0.4987, 0.6001], ["Ga", 0.6713, 0.8328, 0.6018], ["Ga", 0.502, 0.9982, 0.6024], ["Ga", 0.6609, 0.3262, 0.6027], ["Ga", 0.8328, 0.6686, 0.5995], ["Ga", 0.8313, 0.1665, 0.6015], ["N", 0.1664, 0.6689, 0.5898], ["N", 0.3355, 0.0008, 0.589], ["N", 0.1669, 0.1697, 0.5887], ["N", 0.3336, 0.5044, 0.5884], ["N", 0.5059, 0.8348, 0.5883], ["N", 0.4996, 0.3327, 0.5882], ["N", 0.6661, 0.6654, 0.5872], ["N", 0.8329, 0.0009, 0.5879], ["N", 0.6653, 0.164, 0.588], ["N", 0.8257, 0.4971, 0.5884], ["N", 0.9999, 0.8396, 0.5899], ["N", 0.0006, 0.3404, 0.5904], ["Ga", 0.1667, 0.667, 0.5476], ["Ga", 0.3339, 0.0002, 0.5472], ["Ga", 0.1664, 0.1668, 0.5472], ["Ga", 0.333, 0.5008, 0.5468], ["Ga", 0.5012, 0.8338, 0.5469], ["Ga", 0.5003, 0.3329, 0.5467], ["Ga", 0.6664, 0.6668, 0.5461], ["Ga", 0.8335, 0.9998, 0.5468], ["Ga", 0.6663, 0.1659, 0.5467], ["Ga", 0.8319, 0.4987, 0.5467], ["Ga", 0.0008, 0.8356, 0.5474], ["Ga", 0.0004, 0.3348, 0.5477], ["N", 0.0, 0.5, 0.5331], ["N", 0.1667, 0.8333, 0.5331], ["N", 0.0, 0.0, 0.5331], ["N", 0.1667, 0.3333, 0.5331], ["N", 0.3333, 0.6667, 0.5331], ["N", 0.3333, 0.1667, 0.5331], ["N", 0.5, 0.5, 0.5331], ["N", 0.6667, 0.8333, 0.5331], ["N", 0.5, 0.0, 0.5331], ["N", 0.6667, 0.3333, 0.5331], ["N", 0.8333, 0.6667, 0.5331], ["N", 0.8333, 0.1667, 0.5331], ["Ga", 0.0, 0.5, 0.4911], ["Ga", 0.1667, 0.8333, 0.4911], ["Ga", 0.0, 0.0, 0.4911], ["Ga", 0.1667, 0.3333, 0.4911], ["Ga", 0.3333, 0.6667, 0.4911], ["Ga", 0.3333, 0.1667, 0.4911], ["Ga", 0.5, 0.5, 0.4911], ["Ga", 0.6667, 0.8333, 0.4911], ["Ga", 0.5, 0.0, 0.4911], ["Ga", 0.6667, 0.3333, 0.4911], ["Ga", 0.8333, 0.6667, 0.4911], ["Ga", 0.8333, 0.1667, 0.4911], ["N", 0.1667, 0.6667, 0.4773], ["N", 0.3333, 1.0, 0.4773], ["N", 0.1667, 0.1667, 0.4773], ["N", 0.3333, 0.5, 0.4773], ["N", 0.5, 0.8333, 0.4773], ["N", 0.5, 0.3333, 0.4773], ["N", 0.6667, 0.6667, 0.4773], ["N", 0.8333, 1.0, 0.4773], ["N", 0.6667, 0.1667, 0.4773], ["N", 0.8333, 0.5, 0.4773], ["N", 0.0, 0.8333, 0.4773], ["N", 1.0, 0.3333, 0.4773], ["Ga", 0.1667, 0.6667, 0.4353], ["Ga", 0.3333, 1.0, 0.4353], ["Ga", 0.1667, 0.1667, 0.4353], ["Ga", 0.3333, 0.5, 0.4353], ["Ga", 0.5, 0.8333, 0.4353], ["Ga", 0.5, 0.3333, 0.4353], ["Ga", 0.6667, 0.6667, 0.4353], ["Ga", 0.8333, 1.0, 0.4353], ["Ga", 0.6667, 0.1667, 0.4353], ["Ga", 0.8333, 0.5, 0.4353], ["Ga", 0.0, 0.8333, 0.4353], ["Ga", 1.0, 0.3333, 0.4353], ["N", 0.0, 0.5, 0.4216], ["N", 0.1667, 0.8333, 0.4216], ["N", 0.0, 0.0, 0.4216], ["N", 0.1667, 0.3333, 0.4216], ["N", 0.3333, 0.6667, 0.4216], ["N", 0.3333, 0.1667, 0.4216], ["N", 0.5, 0.5, 0.4216], ["N", 0.6667, 0.8333, 0.4216], ["N", 0.5, 0.0, 0.4216], ["N", 0.6667, 0.3333, 0.4216], ["N", 0.8333, 0.6667, 0.4216], ["N", 0.8333, 0.1667, 0.4216], ["Ga", 0.0, 0.5, 0.3795], ["Ga", 0.1667, 0.8333, 0.3795], ["Ga", 0.0, 0.0, 0.3795], ["Ga", 0.1667, 0.3333, 0.3795], ["Ga", 0.3333, 0.6667, 0.3795], ["Ga", 0.3333, 0.1667, 0.3795], ["Ga", 0.5, 0.5, 0.3795], ["Ga", 0.6667, 0.8333, 0.3795], ["Ga", 0.5, 0.0, 0.3795], ["Ga", 0.6667, 0.3333, 0.3795], ["Ga", 0.8333, 0.6667, 0.3795], ["Ga", 0.8333, 0.1667, 0.3795], ["N", 0.1667, 0.6667, 0.3658], ["N", 0.3333, 1.0, 0.3658], ["N", 0.1667, 0.1667, 0.3658], ["N", 0.3333, 0.5, 0.3658], ["N", 0.5, 0.8333, 0.3658], ["N", 0.5, 0.3333, 0.3658], ["N", 0.6667, 0.6667, 0.3658], ["N", 0.8333, 1.0, 0.3658], ["N", 0.6667, 0.1667, 0.3658], ["N", 0.8333, 0.5, 0.3658], ["N", 0.0, 0.8333, 0.3658], ["N", 1.0, 0.3333, 0.3658], ["H", 0.3333, 1.0, 0.3439], ["H", 0.1667, 0.1667, 0.3439], ["H", 0.3333, 0.5, 0.3439], ["H", 0.5, 0.8333, 0.3439], ["H", 0.6667, 0.6667, 0.3439], ["H", 0.6667, 0.1667, 0.3439], ["H", 0.8333, 0.5, 0.3439], ["H", 0.0, 0.8333, 0.3439], ["H", 1.0, 0.3333, 0.3439], ["Ga", 0.001, 0.5024, 0.0025], ["Ga", 0.1718, 0.8369, 0.0009], ["Ga", 0.9962, 0.9974, 0.9986], ["Ga", 0.175, 0.3341, 0.9984], ["Ga", 0.3364, 0.667, 0.0021], ["Ga", 0.3269, 0.1569, 0.9996], ["Ga", 0.4982, 0.5026, 0.9972], ["Ga", 0.6649, 0.8276, 0.9985], ["Ga", 0.505, 0.0016, 0.0008], ["Ga", 0.6642, 0.3311, 0.0077], ["Ga", 0.8326, 0.6656, 0.0014], ["Ga", 0.8309, 0.1653, 0.9999], ["N", 0.1679, 0.6684, 0.0147], ["N", 0.3377, 0.9986, 0.015], ["N", 0.1635, 0.1626, 0.0133], ["N", 0.3359, 0.5008, 0.0144], ["N", 0.5022, 0.8337, 0.014], ["N", 0.4948, 0.331, 0.012], ["N", 0.6653, 0.6612, 0.0141], ["N", 0.8299, 0.9975, 0.0131], ["N", 0.668, 0.1679, 0.0162], ["N", 0.8331, 0.4973, 0.0156], ["N", 0.002, 0.8321, 0.0133], ["N", 0.0041, 0.334, 0.0118], ["Ga", 0.1677, 0.6679, 0.0563], ["Ga", 0.3342, 0.9999, 0.0561], ["Ga", 0.1654, 0.1658, 0.0551], ["Ga", 0.3337, 0.4998, 0.0557], ["Ga", 0.5009, 0.8335, 0.0556], ["Ga", 0.4968, 0.3334, 0.0556], ["Ga", 0.6656, 0.6659, 0.0555], ["Ga", 0.8325, 0.9988, 0.055], ["Ga", 0.6668, 0.1652, 0.0573], ["Ga", 0.8345, 0.5011, 0.0573], ["Ga", 0.0007, 0.834, 0.0555], ["Ga", 0.0011, 0.3328, 0.055], ["N", 0.0, 0.5, 0.0695], ["N", 0.1667, 0.8333, 0.0695], ["N", 0.0, 0.0, 0.0695], ["N", 0.1667, 0.3333, 0.0695], ["N", 0.3333, 0.6667, 0.0695], ["N", 0.3333, 0.1667, 0.0695], ["N", 0.5, 0.5, 0.0695], ["N", 0.6667, 0.8333, 0.0695], ["N", 0.5, 0.0, 0.0695], ["N", 0.6667, 0.3333, 0.0695], ["N", 0.8333, 0.6667, 0.0695], ["N", 0.8333, 0.1667, 0.0695], ["Ga", 0.0, 0.5, 0.1116], ["Ga", 0.1667, 0.8333, 0.1116], ["Ga", 0.0, 0.0, 0.1116], ["Ga", 0.1667, 0.3333, 0.1116], ["Ga", 0.3333, 0.6667, 0.1116], ["Ga", 0.3333, 0.1667, 0.1116], ["Ga", 0.5, 0.5, 0.1116], ["Ga", 0.6667, 0.8333, 0.1116], ["Ga", 0.5, 0.0, 0.1116], ["Ga", 0.6667, 0.3333, 0.1116], ["Ga", 0.8333, 0.6667, 0.1116], ["Ga", 0.8333, 0.1667, 0.1116], ["N", 0.1667, 0.6667, 0.1253], ["N", 0.3333, 1.0, 0.1253], ["N", 0.1667, 0.1667, 0.1253], ["N", 0.3333, 0.5, 0.1253], ["N", 0.5, 0.8333, 0.1253], ["N", 0.5, 0.3333, 0.1253], ["N", 0.6667, 0.6667, 0.1253], ["N", 0.8333, 1.0, 0.1253], ["N", 0.6667, 0.1667, 0.1253], ["N", 0.8333, 0.5, 0.1253], ["N", 0.0, 0.8333, 0.1253], ["N", 1.0, 0.3333, 0.1253], ["Ga", 0.1667, 0.6667, 0.1674], ["Ga", 0.3333, 1.0, 0.1674], ["Ga", 0.1667, 0.1667, 0.1674], ["Ga", 0.3333, 0.5, 0.1674], ["Ga", 0.5, 0.8333, 0.1674], ["Ga", 0.5, 0.3333, 0.1674], ["Ga", 0.6667, 0.6667, 0.1674], ["Ga", 0.8333, 1.0, 0.1674], ["Ga", 0.6667, 0.1667, 0.1674], ["Ga", 0.8333, 0.5, 0.1674], ["Ga", 0.0, 0.8333, 0.1674], ["Ga", 1.0, 0.3333, 0.1674], ["N", 0.0, 0.5, 0.1811], ["N", 0.1667, 0.8333, 0.1811], ["N", 0.0, 0.0, 0.1811], ["N", 0.1667, 0.3333, 0.1811], ["N", 0.3333, 0.6667, 0.1811], ["N", 0.3333, 0.1667, 0.1811], ["N", 0.5, 0.5, 0.1811], ["N", 0.6667, 0.8333, 0.1811], ["N", 0.5, 0.0, 0.1811], ["N", 0.6667, 0.3333, 0.1811], ["N", 0.8333, 0.6667, 0.1811], ["N", 0.8333, 0.1667, 0.1811], ["Ga", 0.0, 0.5, 0.2231], ["Ga", 0.1667, 0.8333, 0.2231], ["Ga", 0.0, 0.0, 0.2231], ["Ga", 0.1667, 0.3333, 0.2231], ["Ga", 0.3333, 0.6667, 0.2231], ["Ga", 0.3333, 0.1667, 0.2231], ["Ga", 0.5, 0.5, 0.2231], ["Ga", 0.6667, 0.8333, 0.2231], ["Ga", 0.5, 0.0, 0.2231], ["Ga", 0.6667, 0.3333, 0.2231], ["Ga", 0.8333, 0.6667, 0.2231], ["Ga", 0.8333, 0.1667, 0.2231], ["N", 0.1667, 0.6667, 0.2369], ["N", 0.3333, 1.0, 0.2369], ["N", 0.1667, 0.1667, 0.2369], ["N", 0.3333, 0.5, 0.2369], ["N", 0.5, 0.8333, 0.2369], ["N", 0.5, 0.3333, 0.2369], ["N", 0.6667, 0.6667, 0.2369], ["N", 0.8333, 1.0, 0.2369], ["N", 0.6667, 0.1667, 0.2369], ["N", 0.8333, 0.5, 0.2369], ["N", 0.0, 0.8333, 0.2369], ["N", 1.0, 0.3333, 0.2369], ["H", 0.3333, 1.0, 0.2588], ["H", 0.1667, 0.1667, 0.2588], ["H", 0.3333, 0.5, 0.2588], ["H", 0.5, 0.8333, 0.2588], ["H", 0.6667, 0.6667, 0.2588], ["H", 0.6667, 0.1667, 0.2588], ["H", 0.8333, 0.5, 0.2588], ["H", 0.0, 0.8333, 0.2588], ["H", 1.0, 0.3333, 0.2588], ["O", 0.7932, 0.1709, 0.9625], ["B", 0.367, 0.2743, 0.7526], ["O", 0.1374, 0.5416, 0.9131], ["B", 0.813, 0.4062, 0.689], ["O", 0.8192, 0.6689, 0.6423], ["B", 0.9195, 0.7886, 0.8612], ["O", 0.4619, 0.3199, 0.7747], ["B", 0.0206, 0.271, 0.8085], ["O", 0.6669, 0.1458, 0.8717], ["O", 0.3011, 0.6499, 0.9629], ["O", 0.784, 0.3908, 0.8331], ["B", 0.335, 0.1653, 0.668], ["B", 0.0539, 0.6943, 0.8544], ["O", 0.3968, 0.4798, 0.6844], ["B", 0.7216, 0.7089, 0.6524], ["B", 0.6643, 0.1996, 0.8981], ["B", 0.5038, 0.2967, 0.8619], ["O", 0.4732, 0.6911, 0.8525], ["O", 0.3095, 0.0041, 0.919], ["B", 0.0865, 0.6898, 0.7436], ["O", 0.8424, 0.7977, 0.8395], ["O", 0.7295, 0.8977, 0.8151], ["Ti", 0.5932, 0.1572, 0.6705], ["O", 0.6411, 0.6382, 0.6774], ["B", 0.1861, 0.5261, 0.7246], ["B", 0.9381, 0.1414, 0.6519], ["O", 0.123, 0.4009, 0.7083], ["B", 0.9764, 0.3103, 0.6967], ["B", 0.7562, 0.853, 0.8401], ["O", 0.4045, 0.2769, 0.8813], ["O", 0.651, 0.5245, 0.9128], ["O", 0.112, 0.6173, 0.8654], ["B", 0.1558, 0.6346, 0.8925], ["O", 0.7269, 0.4959, 0.7396], ["O", 0.1591, 0.8634, 0.6414], ["Ti", 0.6277, 0.9663, 0.799], ["O", 0.8167, 0.8114, 0.9236], ["O", 0.688, 0.3035, 0.6972], ["O", 0.5412, 0.7074, 0.9021], ["O", 0.6008, 0.4234, 0.851], ["B", 0.3509, 0.3618, 0.8886], ["O", 0.4556, 0.8294, 0.788], ["B", 0.7716, 0.068, 0.7074], ["O", 0.2078, 0.7066, 0.7912], ["O", 0.3367, 0.1905, 0.6401], ["O", 0.3097, 0.4128, 0.8658], ["O", 0.3658, 0.7157, 0.6409], ["Ti", 0.6394, 0.6756, 0.9307], ["B", 0.2762, 0.99, 0.9476], ["B", 0.8846, 0.9197, 0.7228], ["O", 0.7005, 0.8565, 0.8664], ["O", 0.331, 0.3651, 0.74], ["Ti", 0.866, 0.245, 0.7584], ["O", 0.2162, 0.5259, 0.8177], ["B", 0.2052, 0.8663, 0.6683], ["O", 0.514, 0.5097, 0.6387], ["Ti", 0.1765, 0.6634, 0.9439], ["O", 0.8341, 0.479, 0.9266], ["B", 0.2921, 0.9117, 0.8982], ["O", 0.3101, 0.1404, 0.7436], ["O", 0.0046, 0.5319, 0.8119], ["O", 0.9953, 0.0672, 0.6416], ["Ti", 0.691, 0.6073, 0.7174], ["O", 0.7908, 0.9598, 0.715], ["O", 0.2178, 0.3365, 0.9608], ["O", 0.6594, 0.462, 0.8019], ["O", 0.9302, 0.295, 0.8249], ["B", 0.8402, 0.5069, 0.7534], ["O", 0.4913, 0.9712, 0.6425], ["O", 0.6697, 0.0564, 0.6912], ["O", 0.6507, 0.3165, 0.8987], ["O", 0.6647, 0.1266, 0.9207], ["B", 0.0069, 0.0198, 0.8861], ["O", 0.9989, 0.2164, 0.6781], ["O", 0.9596, 0.9561, 0.9613], ["O", 0.8329, 0.7765, 0.7225], ["B", 0.5036, 0.5365, 0.666], ["O", 0.1461, 0.9048, 0.6899], ["Ti", 0.2771, 0.9808, 0.8368], ["O", 0.3018, 0.1045, 0.9622], ["Ti", 0.1751, 0.9845, 0.7248], ["O", 0.999, 0.5671, 0.9637], ["B", 0.8739, 0.5537, 0.9509], ["O", 0.9597, 0.56, 0.6398], ["B", 0.5704, 0.7514, 0.8745], ["B", 0.1124, 0.1429, 0.8405], ["B", 0.1455, 0.587, 0.8068], ["B", 0.3373, 0.3994, 0.9451], ["O", 0.8361, 0.16, 0.6406], ["B", 0.5226, 0.4243, 0.7942], ["B", 0.3958, 0.5067, 0.736], ["O", 0.8773, 0.2074, 0.7193], ["O", 0.1984, 0.3664, 0.6415], ["B", 0.3904, 0.8374, 0.6527], ["O", 0.3378, 0.9433, 0.8715], ["O", 0.3172, 0.5716, 0.7347], ["O", 0.5394, 0.5886, 0.7354], ["O", 0.4207, 0.1255, 0.6813], ["O", 0.1672, 0.8317, 0.7427], ["O", 0.3296, 0.3853, 0.9159], ["O", 0.4542, 0.4831, 0.8075], ["B", 0.875, 0.5868, 0.6549], ["O", 0.9294, 0.3966, 0.6859], ["O", 0.7254, 0.0821, 0.7695], ["B", 0.687, 0.4316, 0.8284], ["O", 0.2463, 0.188, 0.6859], ["O", 0.8042, 0.6096, 0.9637], ["O", 0.4935, 0.1793, 0.8471], ["O", 0.3377, 0.9479, 0.8031], ["O", 0.5377, 0.0309, 0.9626], ["O", 0.9267, 0.667, 0.8642], ["O", 0.6452, 0.274, 0.6407], ["B", 0.3335, 0.8282, 0.7935], ["B", 0.9212, 0.9376, 0.9336], ["O", 0.7075, 0.8072, 0.6399], ["O", 0.3077, 0.8353, 0.6752], ["Ti", 0.3641, 0.5258, 0.835], ["O", 0.9902, 0.0448, 0.9138], ["O", 0.9572, 0.6344, 0.756], ["O", 0.2205, 0.7691, 0.9064], ["O", 0.6231, 0.7648, 0.9621], ["O", 0.1255, 0.806, 0.8371], ["O", 0.0, 0.8944, 0.8794], ["O", 0.0372, 0.1184, 0.8653], ["O", 0.0191, 0.0029, 0.7305], ["O", 0.1154, 0.5936, 0.7305], ["O", 0.0197, 0.2868, 0.7792], ["Ti", 0.2138, 0.3299, 0.6772], ["B", 0.9066, 0.4054, 0.8228], ["B", 0.6652, 0.1091, 0.9496], ["O", 0.8249, 0.5384, 0.6822], ["B", 0.708, 0.4437, 0.9124], ["O", 0.8342, 0.3861, 0.7628], ["O", 0.6061, 0.0723, 0.8245], ["O", 0.2085, 0.8524, 0.96], ["B", 0.5946, 0.1379, 0.848], ["O", 0.1007, 0.2194, 0.8188], ["O", 0.4697, 0.4844, 0.9576], ["O", 0.2023, 0.0936, 0.8361]]}, "definitions": "The barrier for holes is the channel's valence edge less the insulator's, and that for electrons is the insulator's conduction edge less the channel's. By our own rule, the glass's valence edge passes over one filled level for every 20 anions, which in oxides usually puts it 0.2 to 0.7 eV under the highest, and with nitrogen can put it further. Its conduction edge passes over up to as many empty levels that are spread over fewer than ten atoms.", "run_times": ["r²SCAN and HSE06 on the channel's crystal (4 atoms): 11 s on 16 vCPUs (Intel Xeon).", "melt, quench and vibrations of the glass with PET-MAD, 6 runs (130 atoms): 1,421 to 1,975 s each on 4 vCPUs (Intel Xeon).", "r²SCAN relaxation of the glass in the DFT code, 6 runs (130 atoms): 247 to 1,695 s each on 16 vCPUs (AMD EPYC, Intel Xeon).", "levels of the glass in the DFT code, once with HSE06 and twice with dielectric-dependent PBE0, 6 runs (130 atoms): 277 to 676 s each on 16 vCPUs (AMD EPYC).", "melt and quench of the insulator on the channel with PET-MAD, 10 runs (307 atoms): 823 to 2,162 s each on 16 vCPUs (AMD EPYC, Intel Xeon).", "r²SCAN relaxation of the stack in the DFT code, 10 runs (397 atoms): 432 to 955 s each on 16 vCPUs (AMD EPYC, Intel Xeon)."]}